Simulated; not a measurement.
{"material": "amorphous Sr₀.₇Ge₀.₃O₁.₃ on Si", "family": "amorphous insulators on silicon, germanium and other cubic channels", "design": {"channel": "Si", "host": "Sr", "guest": "Ge", "share": 0.3, "nitrogen": 0}, "what": "one periodic stack of amorphous Sr₀.₇Ge₀.₃O₁.₃ and Si(001), with two interfaces", "formula": "Sr35Ge15O81Si88", "method": "A stack is periodic, with two abrupt interfaces on Si(001), and has no native oxide, interlayer, hydrogen or fixed charge. The insulator has just enough extra anions to take the electrons of the faces' cut bonds. The insulator was melted and quenched between the faces by the learned potential PET-MAD, with every mass set to 25 u, under restraints that keep the channel whole, its back bonds free of anions, the anions apart and the film unpolarised. Then r²SCAN relaxed it for up to about eight steps at one k-point, with the channel's inner planes held, and lined up the two sides by the potentials at their atoms. The insulator's edges are medians over 6 cells of the glass alone, which PET-MAD quenched and r²SCAN relaxed. They are from PBE0 with 1/ε∞ of exact exchange, in one snapshot of PET-MAD's zero-point and 300 K vibrations. The channel's edges are HSE06's at r²SCAN's lattice, with the valence edge raised as spin–orbit coupling raises r²SCAN's. The code is our DFT code, but for the channel's lattice and spin–orbit shift and the glass's ε∞, which are VASP's.", "check_against_measurements": {"summary": "This method failed its check, against internal photoemission from one group on 12 channels and photoemission from seven groups on silicon. Between channels, a change in the insulator's conduction edge over the channel's valence edge was 0.68 eV off (root mean square), where 0.5 was allowed and predicting no change gives 0.70. A change of insulator was 0.69 eV off for electrons, against 0.64, and 0.87 for holes, against 0.92. Without silica, both were about twice as far off as predicting no change. Against internal photoemission, the conduction edges of insulators other than silica lay 0.5 eV too low on silicon, on average, and 0.5 eV too high on germanium. Barriers for holes were 0.7 eV too high on average, and Al₂O₃'s and HfO₂'s on silicon 0.9 to 2.3 eV too high. Nine of the alloy channels weren't compared, SiGe among them. The channel's gap, which the barrier for electrons subtracts, is unchecked, as are the density, the permittivity and the bonds.", "properties": {}}, "caveats": ["The potential feels no long-range field, and it sets where the ions near the interface end up, and so the interface's dipole. Melting eight pairs again in r²SCAN moved their mean barriers by up to 0.7 eV, and the standard errors leave that out.", "A stack has a gap if r²SCAN gives it over 0.3 eV at its one k-point. The others are averaged in, and the mean is unsound if they are the majority.", "By our own rule, a cell is partly crystallised if its cations' strongest Bragg peak is over half a perfect crystal's. Glassy ones have 0.15 to 0.4 of it, and some lie between.", "The hybrid's gaps of these glasses can miss those of real films by about 2 eV either way. Silica's is 9.9 eV against a measured 8.9 (Afanas'ev and Stesmans, 2000)."], "this_stack": {"electron_barrier_ev": 1.665, "hole_barrier_ev": 2.377, "r2scan_gap_at_one_k_point_ev": 0.994}, "mean_of_all_stacks": {"electron_barrier_ev": 0.93, "hole_barrier_ev": 3.112, "percent_with_a_gap": 80.0}, "partly_crystallised": false, "strongest_bragg_peak_of_the_cations": 0.17, "mean_atom_of_the_channel_faces": {"bonds_to_insulator_anions": 2.0, "bonds_to_insulator_cations": 0.0, "bonds_along_the_face": 0.0, "share_with_under_four_bonds": 0.0}, "largest_force_left_ev_angstrom": 0.056, "quench_ps": 14.4, "structure_from_learned_potential": {"lattice_angstrom": [[10.88, 0.0, 0.0], [0.0, 10.88, 0.0], [0.0, 0.0, 34.351]], "sites_fractional": [["Si", 0.9784, 0.9772, 0.3957], ["Si", 0.2656, 0.2705, 0.4002], ["Si", 0.0238, 0.5218, 0.3996], ["Si", 0.2299, 0.7343, 0.3985], ["Si", 0.5173, 0.0179, 0.3961], ["Si", 0.7319, 0.2272, 0.3962], ["Si", 0.4702, 0.4819, 0.3977], ["Si", 0.7681, 0.7736, 0.3985], ["Si", 0.1256, 0.3766, 0.3588], ["Si", 0.3713, 0.1275, 0.3587], ["Si", 0.1234, 0.8723, 0.3573], ["Si", 0.3693, 0.6251, 0.3573], ["Si", 0.6212, 0.3756, 0.3585], ["Si", 0.8758, 0.1241, 0.3567], ["Si", 0.6245, 0.8739, 0.3573], ["Si", 0.8763, 0.6265, 0.3592], ["Si", 0.0012, 0.2517, 0.3181], ["Si", 0.2494, 0.0001, 0.3183], ["Si", 0.9988, 0.7487, 0.3171], ["Si", 0.2478, 0.4994, 0.317], ["Si", 0.4987, 0.2491, 0.3175], ["Si", 0.7493, 0.9991, 0.3168], ["Si", 0.4985, 0.7485, 0.3179], ["Si", 0.7501, 0.5003, 0.3188], ["Si", 0.125, 0.125, 0.2771], ["Si", 0.375, 0.375, 0.2771], ["Si", 0.125, 0.625, 0.2771], ["Si", 0.375, 0.875, 0.2771], ["Si", 0.625, 0.125, 0.2771], ["Si", 0.875, 0.375, 0.2771], ["Si", 0.625, 0.625, 0.2771], ["Si", 0.875, 0.875, 0.2771], ["Si", 0.0, 0.0, 0.2375], ["Si", 0.25, 0.25, 0.2375], ["Si", 0.0, 0.5, 0.2375], ["Si", 0.25, 0.75, 0.2375], ["Si", 0.5, 0.0, 0.2375], ["Si", 0.75, 0.25, 0.2375], ["Si", 0.5, 0.5, 0.2375], ["Si", 0.75, 0.75, 0.2375], ["Si", 0.125, 0.375, 0.1979], ["Si", 0.375, 0.125, 0.1979], ["Si", 0.125, 0.875, 0.1979], ["Si", 0.375, 0.625, 0.1979], ["Si", 0.625, 0.375, 0.1979], ["Si", 0.875, 0.125, 0.1979], ["Si", 0.625, 0.875, 0.1979], ["Si", 0.875, 0.625, 0.1979], ["Si", 0.0, 0.25, 0.1584], ["Si", 0.25, 0.0, 0.1584], ["Si", 0.0, 0.75, 0.1584], ["Si", 0.25, 0.5, 0.1584], ["Si", 0.5, 0.25, 0.1584], ["Si", 0.75, 0.0, 0.1584], ["Si", 0.5, 0.75, 0.1584], ["Si", 0.75, 0.5, 0.1584], ["Si", 0.125, 0.125, 0.1188], ["Si", 0.375, 0.375, 0.1188], ["Si", 0.125, 0.625, 0.1188], ["Si", 0.375, 0.875, 0.1188], ["Si", 0.625, 0.125, 0.1188], ["Si", 0.875, 0.375, 0.1188], ["Si", 0.625, 0.625, 0.1188], ["Si", 0.875, 0.875, 0.1188], ["Si", 0.9991, 0.0024, 0.0783], ["Si", 0.2491, 0.2507, 0.0776], ["Si", 0.9985, 0.5034, 0.0793], ["Si", 0.2468, 0.7532, 0.0781], ["Si", 0.5002, 0.9983, 0.079], ["Si", 0.752, 0.2493, 0.0812], ["Si", 0.4978, 0.5009, 0.0801], ["Si", 0.7483, 0.7531, 0.0779], ["Si", 0.1213, 0.3794, 0.0388], ["Si", 0.3796, 0.1254, 0.0384], ["Si", 0.1216, 0.8833, 0.0367], ["Si", 0.3734, 0.6217, 0.0401], ["Si", 0.6265, 0.3749, 0.044], ["Si", 0.875, 0.1304, 0.0402], ["Si", 0.6237, 0.8772, 0.0373], ["Si", 0.8763, 0.6304, 0.0387], ["Si", 0.9726, 0.2763, 0.9994], ["Si", 0.274, 0.9802, 0.9967], ["Si", 0.0191, 0.7353, 0.9984], ["Si", 0.2278, 0.525, 0.9989], ["Si", 0.5288, 0.2392, 0.0021], ["Si", 0.7332, 0.0281, 0.0007], ["Si", 0.4759, 0.7626, 0.0004], ["Si", 0.7636, 0.4818, 0.0052], ["Ge", 0.954, 0.7031, 0.9081], ["O", 0.9742, 0.4736, 0.4413], ["Sr", 0.0333, 0.6073, 0.8136], ["O", 0.6419, 0.0376, 0.8939], ["Ge", 0.3789, 0.0073, 0.7054], ["O", 0.7937, 0.9802, 0.9615], ["O", 0.8448, 0.788, 0.8851], ["O", 0.5233, 0.5426, 0.4363], ["O", 0.9788, 0.253, 0.7086], ["O", 0.9661, 0.9351, 0.7295], ["O", 0.5189, 0.8804, 0.5928], ["Sr", 0.1526, 0.8088, 0.713], ["O", 0.8448, 0.0003, 0.4957], ["Sr", 0.4806, 0.3213, 0.5838], ["O", 0.8841, 0.7495, 0.7956], ["O", 0.2787, 0.7883, 0.4391], ["O", 0.7268, 0.5552, 0.5119], ["Sr", 0.0834, 0.3769, 0.5787], ["Sr", 0.2934, 0.9117, 0.5958], ["O", 0.8656, 0.3796, 0.9917], ["O", 0.1342, 0.6402, 0.99], ["Sr", 0.6697, 0.3612, 0.8353], ["O", 0.9515, 0.3017, 0.8627], ["O", 0.872, 0.8791, 0.4092], ["Sr", 0.485, 0.5032, 0.9281], ["O", 0.8941, 0.4936, 0.7159], ["Ge", 0.2698, 0.1764, 0.6365], ["O", 0.2612, 0.4775, 0.9552], ["O", 0.7285, 0.3442, 0.9071], ["O", 0.5338, 0.0514, 0.7117], ["O", 0.6714, 0.5879, 0.8873], ["O", 0.4668, 0.5344, 0.7231], ["O", 0.7916, 0.1336, 0.632], ["O", 0.111, 0.1581, 0.8087], ["O", 0.6139, 0.7465, 0.7541], ["O", 0.0418, 0.825, 0.4946], ["O", 0.962, 0.5662, 0.5446], ["O", 0.211, 0.2183, 0.4399], ["O", 0.3711, 0.3746, 0.4097], ["Ge", 0.5285, 0.9565, 0.5473], ["O", 0.2322, 0.4811, 0.5421], ["O", 0.3828, 0.9898, 0.5294], ["O", 0.083, 0.087, 0.5127], ["Sr", 0.683, 0.0602, 0.7698], ["Sr", 0.6695, 0.8374, 0.9244], ["O", 0.9797, 0.4703, 0.6358], ["O", 0.137, 0.0878, 0.6295], ["O", 0.3866, 0.0238, 0.8669], ["O", 0.1707, 0.737, 0.7798], ["Sr", 0.9546, 0.0696, 0.6717], ["O", 0.2582, 0.3322, 0.6247], ["O", 0.8892, 0.3251, 0.5326], ["O", 0.6184, 0.0934, 0.5525], ["Ge", 0.3737, 0.5466, 0.8432], ["O", 0.3356, 0.895, 0.6724], ["O", 0.2562, 0.022, 0.9502], ["O", 0.5726, 0.9148, 0.8231], ["O", 0.0255, 0.237, 0.9576], ["Sr", 0.2476, 0.7629, 0.9219], ["O", 0.8277, 0.8245, 0.5768], ["Sr", 0.1493, 0.6323, 0.4894], ["Sr", 0.8362, 0.15, 0.9099], ["O", 0.6577, 0.5182, 0.7878], ["Sr", 0.6987, 0.7224, 0.8277], ["Ge", 0.8798, 0.3403, 0.7369], ["Ge", 0.0007, 0.9766, 0.4876], ["Ge", 0.0139, 0.5395, 0.68], ["O", 0.5445, 0.3392, 0.6498], ["O", 0.9797, 0.6979, 0.6764], ["O", 0.733, 0.2763, 0.7388], ["Sr", 0.9965, 0.26, 0.4685], ["Sr", 0.3618, 0.5102, 0.6549], ["O", 0.4811, 0.9752, 0.4398], ["Sr", 0.655, 0.0823, 0.4783], ["Sr", 0.8394, 0.0492, 0.5679], ["O", 0.3633, 0.8618, 0.9918], ["O", 0.5064, 0.7149, 0.9574], ["O", 0.6262, 0.1217, 0.4063], ["Sr", 0.7385, 0.4948, 0.4458], ["O", 0.4676, 0.3086, 0.9663], ["O", 0.0331, 0.0275, 0.4376], ["O", 0.8545, 0.1141, 0.8143], ["Sr", 0.508, 0.2966, 0.7177], ["Ge", 0.3129, 0.6053, 0.5628], ["O", 0.3168, 0.1563, 0.6872], ["O", 0.2955, 0.9828, 0.7489], ["Sr", 0.488, 0.7473, 0.4661], ["Ge", 0.2479, 0.0508, 0.8945], ["Sr", 0.1697, 0.1858, 0.7407], ["O", 0.6984, 0.5302, 0.965], ["O", 0.129, 0.626, 0.4125], ["Ge", 0.5494, 0.0415, 0.8535], ["O", 0.9865, 0.7774, 0.9539], ["O", 0.1596, 0.9306, 0.8795], ["Ge", 0.8273, 0.4722, 0.5431], ["O", 0.2188, 0.6875, 0.5968], ["O", 0.1653, 0.5367, 0.6971], ["Sr", 0.6225, 0.6841, 0.5728], ["O", 0.3296, 0.3124, 0.7615], ["O", 0.2286, 0.2086, 0.8948], ["O", 0.6289, 0.1336, 0.9898], ["O", 0.7385, 0.4744, 0.5863], ["Sr", 0.9825, 0.6932, 0.6012], ["O", 0.4289, 0.6248, 0.7995], ["O", 0.5547, 0.1701, 0.8226], ["O", 0.3767, 0.6611, 0.8782], ["Sr", 0.5865, 0.0527, 0.6367], ["Sr", 0.2732, 0.0136, 0.4694], ["Sr", 0.3505, 0.8448, 0.8055], ["Ge", 0.552, 0.6013, 0.7607], ["Sr", 0.8226, 0.7667, 0.5067], ["O", 0.3925, 0.1199, 0.6093], ["Sr", 0.7679, 0.3539, 0.6438], ["O", 0.7783, 0.2645, 0.4396], ["O", 0.4415, 0.5503, 0.5897], ["Sr", 0.2669, 0.5174, 0.7579], ["Sr", 0.2558, 0.2506, 0.9632], ["Sr", 0.8308, 0.7429, 0.7296], ["Sr", 0.331, 0.2537, 0.8269], ["Ge", 0.76, 0.495, 0.917], ["O", 0.3548, 0.6971, 0.5232], ["O", 0.0874, 0.6592, 0.8843], ["O", 0.9137, 0.5453, 0.9209], ["O", 0.7197, 0.7234, 0.4396], ["Ge", 0.9691, 0.2277, 0.8182], ["O", 0.228, 0.4801, 0.833], ["O", 0.6106, 0.8578, 0.5154], ["O", 0.9469, 0.3585, 0.7847], ["Sr", 0.1003, 0.4191, 0.897], ["O", 0.4609, 0.4207, 0.8585], ["Sr", 0.0083, 0.9297, 0.8]]}, "structure_after_r2scan": {"lattice_angstrom": [[10.88, 0.0, 0.0], [0.0, 10.88, 0.0], [0.0, 0.0, 34.351]], "sites_fractional": [["Si", 0.9771, 0.9788, 0.3942], ["Si", 0.2687, 0.2689, 0.3983], ["Si", 0.0245, 0.5225, 0.3971], ["Si", 0.2328, 0.7335, 0.3965], ["Si", 0.5194, 0.0164, 0.3948], ["Si", 0.7336, 0.2263, 0.3951], ["Si", 0.4729, 0.4807, 0.3963], ["Si", 0.7698, 0.7719, 0.397], ["Si", 0.1269, 0.3757, 0.3579], ["Si", 0.373, 0.1258, 0.3578], ["Si", 0.1249, 0.8741, 0.357], ["Si", 0.3719, 0.6243, 0.3564], ["Si", 0.6237, 0.3755, 0.3578], ["Si", 0.876, 0.1247, 0.3554], ["Si", 0.6253, 0.8725, 0.3565], ["Si", 0.8772, 0.6269, 0.3578], ["Si", 0.002, 0.2522, 0.3173], ["Si", 0.25, 0.0004, 0.3175], ["Si", 0.0002, 0.75, 0.3166], ["Si", 0.2486, 0.4994, 0.3164], ["Si", 0.4999, 0.2491, 0.3172], ["Si", 0.7492, 0.9988, 0.3163], ["Si", 0.4991, 0.7484, 0.3171], ["Si", 0.7506, 0.5004, 0.318], ["Si", 0.125, 0.125, 0.2771], ["Si", 0.375, 0.375, 0.2771], ["Si", 0.125, 0.625, 0.2771], ["Si", 0.375, 0.875, 0.2771], ["Si", 0.625, 0.125, 0.2771], ["Si", 0.875, 0.375, 0.2771], ["Si", 0.625, 0.625, 0.2771], ["Si", 0.875, 0.875, 0.2771], ["Si", 0.0, 0.0, 0.2375], ["Si", 0.25, 0.25, 0.2375], ["Si", 0.0, 0.5, 0.2375], ["Si", 0.25, 0.75, 0.2375], ["Si", 0.5, 0.0, 0.2375], ["Si", 0.75, 0.25, 0.2375], ["Si", 0.5, 0.5, 0.2375], ["Si", 0.75, 0.75, 0.2375], ["Si", 0.125, 0.375, 0.1979], ["Si", 0.375, 0.125, 0.1979], ["Si", 0.125, 0.875, 0.1979], ["Si", 0.375, 0.625, 0.1979], ["Si", 0.625, 0.375, 0.1979], ["Si", 0.875, 0.125, 0.1979], ["Si", 0.625, 0.875, 0.1979], ["Si", 0.875, 0.625, 0.1979], ["Si", 0.0, 0.25, 0.1584], ["Si", 0.25, 0.0, 0.1584], ["Si", 0.0, 0.75, 0.1584], ["Si", 0.25, 0.5, 0.1584], ["Si", 0.5, 0.25, 0.1584], ["Si", 0.75, 0.0, 0.1584], ["Si", 0.5, 0.75, 0.1584], ["Si", 0.75, 0.5, 0.1584], ["Si", 0.125, 0.125, 0.1188], ["Si", 0.375, 0.375, 0.1188], ["Si", 0.125, 0.625, 0.1188], ["Si", 0.375, 0.875, 0.1188], ["Si", 0.625, 0.125, 0.1188], ["Si", 0.875, 0.375, 0.1188], ["Si", 0.625, 0.625, 0.1188], ["Si", 0.875, 0.875, 0.1188], ["Si", 0.0001, 0.0016, 0.0781], ["Si", 0.2506, 0.2493, 0.0773], ["Si", 0.9998, 0.5012, 0.0796], ["Si", 0.2469, 0.752, 0.0777], ["Si", 0.5015, 0.996, 0.0789], ["Si", 0.7521, 0.25, 0.0809], ["Si", 0.4981, 0.4999, 0.0795], ["Si", 0.7487, 0.7519, 0.0781], ["Si", 0.1224, 0.3791, 0.0383], ["Si", 0.3812, 0.1219, 0.038], ["Si", 0.12, 0.8793, 0.0356], ["Si", 0.3727, 0.6206, 0.0393], ["Si", 0.6251, 0.3732, 0.0426], ["Si", 0.8767, 0.1307, 0.0402], ["Si", 0.624, 0.8739, 0.0369], ["Si", 0.8758, 0.6261, 0.0395], ["Si", 0.9743, 0.276, 0.9988], ["Si", 0.2764, 0.9739, 0.9972], ["Si", 0.0161, 0.7277, 0.9983], ["Si", 0.2277, 0.5243, 0.9977], ["Si", 0.5318, 0.2335, 0.0005], ["Si", 0.7357, 0.0257, 0.0017], ["Si", 0.4776, 0.7584, 0.9992], ["Si", 0.7657, 0.4791, 0.0044], ["Ge", 0.9598, 0.685, 0.9078], ["O", 0.9746, 0.4745, 0.4388], ["Sr", 0.0312, 0.5991, 0.8162], ["O", 0.6542, 0.0088, 0.8935], ["Ge", 0.3844, 0.9806, 0.7046], ["O", 0.8015, 0.9757, 0.9633], ["O", 0.8548, 0.7659, 0.8814], ["O", 0.5251, 0.5403, 0.4353], ["O", 0.9891, 0.2334, 0.7136], ["O", 0.9742, 0.913, 0.727], ["O", 0.5297, 0.8751, 0.5928], ["Sr", 0.1528, 0.7848, 0.7141], ["O", 0.8482, 0.9965, 0.4954], ["Sr", 0.4595, 0.3117, 0.5835], ["O", 0.8802, 0.7342, 0.7931], ["O", 0.2839, 0.7846, 0.4374], ["O", 0.7349, 0.5466, 0.5124], ["Sr", 0.0978, 0.3246, 0.5831], ["Sr", 0.3052, 0.8892, 0.5956], ["O", 0.8654, 0.3766, 0.9894], ["O", 0.1337, 0.6386, 0.9862], ["Sr", 0.6732, 0.3523, 0.8358], ["O", 0.9423, 0.2786, 0.8631], ["O", 0.8718, 0.8796, 0.4078], ["Sr", 0.4889, 0.4938, 0.9273], ["O", 0.8931, 0.4705, 0.7138], ["Ge", 0.2742, 0.1652, 0.6384], ["O", 0.2662, 0.4744, 0.9545], ["O", 0.7208, 0.3327, 0.9086], ["O", 0.5378, 0.0296, 0.7086], ["O", 0.6756, 0.5706, 0.8847], ["O", 0.4638, 0.5188, 0.7204], ["O", 0.8067, 0.1237, 0.6296], ["O", 0.1121, 0.1495, 0.8095], ["O", 0.6123, 0.7291, 0.7506], ["O", 0.0519, 0.8321, 0.4897], ["O", 0.9802, 0.5839, 0.5329], ["O", 0.2158, 0.2157, 0.4382], ["O", 0.3738, 0.3733, 0.4079], ["Ge", 0.5351, 0.9466, 0.5465], ["O", 0.2571, 0.4368, 0.5506], ["O", 0.3878, 0.9667, 0.5276], ["O", 0.0873, 0.0914, 0.5108], ["Sr", 0.6735, 0.0485, 0.7695], ["Sr", 0.6945, 0.8175, 0.9289], ["O", 0.0035, 0.4397, 0.6369], ["O", 0.1289, 0.1064, 0.6268], ["O", 0.3933, 0.0183, 0.8692], ["O", 0.1662, 0.7249, 0.7818], ["Sr", 0.9604, 0.0591, 0.6725], ["O", 0.2791, 0.3248, 0.6316], ["O", 0.9115, 0.3325, 0.5338], ["O", 0.6197, 0.0866, 0.5499], ["Ge", 0.3741, 0.5354, 0.8418], ["O", 0.3312, 0.8718, 0.6713], ["O", 0.2531, 0.0208, 0.9515], ["O", 0.568, 0.9031, 0.8214], ["O", 0.0275, 0.2376, 0.9567], ["Sr", 0.26, 0.7495, 0.9224], ["O", 0.8388, 0.8111, 0.575], ["Sr", 0.1496, 0.6352, 0.4869], ["Sr", 0.8316, 0.1427, 0.9141], ["O", 0.654, 0.5013, 0.7854], ["Sr", 0.6953, 0.7106, 0.8266], ["Ge", 0.8798, 0.3211, 0.7376], ["Ge", 0.0037, 0.9822, 0.4857], ["Ge", 0.0159, 0.5196, 0.6802], ["O", 0.5689, 0.2937, 0.644], ["O", 0.974, 0.6749, 0.6738], ["O", 0.7333, 0.2572, 0.7356], ["Sr", 0.0054, 0.2656, 0.4675], ["Sr", 0.3446, 0.5301, 0.6534], ["O", 0.4844, 0.9721, 0.4384], ["Sr", 0.6588, 0.0767, 0.4768], ["Sr", 0.8417, 0.0298, 0.5677], ["O", 0.3664, 0.8576, 0.9883], ["O", 0.5096, 0.708, 0.9563], ["O", 0.6272, 0.1214, 0.4046], ["Sr", 0.7396, 0.4915, 0.4456], ["O", 0.4704, 0.3002, 0.964], ["O", 0.029, 0.0357, 0.4355], ["O", 0.8576, 0.0963, 0.808], ["Sr", 0.5101, 0.2854, 0.713], ["Ge", 0.3214, 0.5796, 0.5635], ["O", 0.3193, 0.1299, 0.6875], ["O", 0.3041, 0.9577, 0.7486], ["Sr", 0.4889, 0.7413, 0.4671], ["Ge", 0.2527, 0.0415, 0.8966], ["Sr", 0.1799, 0.1593, 0.7429], ["O", 0.7058, 0.5327, 0.9635], ["O", 0.1301, 0.6265, 0.4096], ["Ge", 0.5554, 0.0243, 0.855], ["O", 0.9614, 0.7592, 0.9547], ["O", 0.1719, 0.9173, 0.8804], ["Ge", 0.8545, 0.4821, 0.541], ["O", 0.2305, 0.6615, 0.5989], ["O", 0.1644, 0.5341, 0.6994], ["Sr", 0.6412, 0.6793, 0.5741], ["O", 0.3391, 0.2907, 0.7615], ["O", 0.2316, 0.1992, 0.8952], ["O", 0.6344, 0.1308, 0.9873], ["O", 0.797, 0.508, 0.5886], ["Sr", 0.9827, 0.6655, 0.5998], ["O", 0.4258, 0.6097, 0.7969], ["O", 0.5636, 0.1571, 0.8256], ["O", 0.3806, 0.6568, 0.8743], ["Sr", 0.5925, 0.0652, 0.6355], ["Sr", 0.2763, 0.0087, 0.4684], ["Sr", 0.3456, 0.8292, 0.8094], ["Ge", 0.5491, 0.5856, 0.7585], ["Sr", 0.8338, 0.7617, 0.504], ["O", 0.3843, 0.1029, 0.6074], ["Sr", 0.7819, 0.3437, 0.6387], ["O", 0.7817, 0.2622, 0.4385], ["O", 0.4583, 0.5441, 0.5903], ["Sr", 0.2666, 0.4931, 0.7586], ["Sr", 0.258, 0.2472, 0.9646], ["Sr", 0.829, 0.7268, 0.7274], ["Sr", 0.3397, 0.2387, 0.8286], ["Ge", 0.762, 0.4822, 0.9164], ["O", 0.346, 0.6699, 0.5221], ["O", 0.0981, 0.6461, 0.8866], ["O", 0.9178, 0.525, 0.9167], ["O", 0.7224, 0.72, 0.4381], ["Ge", 0.9659, 0.2114, 0.8177], ["O", 0.2288, 0.4668, 0.8322], ["O", 0.619, 0.8471, 0.5153], ["O", 0.9353, 0.3468, 0.7865], ["Sr", 0.0994, 0.3952, 0.8965], ["O", 0.4622, 0.4115, 0.8577], ["Sr", 0.0041, 0.9134, 0.7977]]}, "definitions": "The barrier for holes is the channel's valence edge less the insulator's, and that for electrons is the insulator's conduction edge less the channel's. By our own rule, the glass's valence edge passes over one filled level for every 20 anions, which in oxides usually puts it 0.2 to 0.7 eV under the highest, and with nitrogen can put it further. Its conduction edge passes over up to as many empty levels that are spread over fewer than ten atoms.", "run_times": ["r²SCAN and HSE06 on the channel's crystal in our DFT code (8 atoms): 26 s on 16 vCPUs (Intel Xeon).", "melt, quench and vibrations of the glass with PET-MAD, 6 runs (106 atoms): 2,012 to 3,571 s each on 4 vCPUs (AMD EPYC).", "r²SCAN relaxation of the glass in our DFT code, 6 runs (106 atoms): 217 to 893 s each on 16 vCPUs (AMD EPYC, Intel Xeon).", "levels of the glass in our DFT code, once with HSE06 and twice with dielectric-dependent PBE0, 6 runs (106 atoms): 427 to 616 s each on 16 vCPUs (AMD EPYC, Intel Xeon).", "melt and quench of the insulator on the channel with PET-MAD, 10 runs (219 atoms): 464 to 1,565 s each on 16 vCPUs (AMD EPYC, Intel Xeon).", "r²SCAN relaxation of the stack in our DFT code, 10 runs (219 atoms): 166 to 361 s each on 16 vCPUs (AMD EPYC, Intel Xeon)."]}